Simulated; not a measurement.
{"formula": "FeIr2", "space_group": "C2/m", "property": "magnetic ground state among collinear orders", "method": {"name": "r²SCAN", "program": "dft", "known_error": "On metals of V to Ni other than oxides and halides in our tests, it told rightly whether a magnet has a net moment or is an antiferromagnet in 82 of 96, made strong magnets' net moments 14% too large on average, and gave moments to 13 of 22 that have no magnetic order. Its competing phases and elements may have used one too. Put on one zero, their energies agreed within 0.13 meV per atom in nine of ten, but about one magnetic run in fifty ended in another state."}, "notes": ["The moments are spins alone, and a site's is that within a sphere whose radius is about 0.4 of its atom's shortest bond.", "A label such as Ir1 counts that element's sites, in the structure's order.", "The values with spin–orbit coupling rest on a further run, with no atom moved and the spins started along c. All the others leave it out.", "r²SCAN puts the magnetic metals Cr, Fe and Co too low in energy beside many of their compounds, so one that has been made can seem unstable, most of all where that element is among its competing phases.", "r²SCAN can give a metal moments that are too large, or that the real one lacks, and can choose the wrong order."], "caution": "Some of these results are doubtful; see the notes after them.", "values": {"magnetic_order": "antiferromagnetic", "kind_of_order_is_decided_in_this_method": true, "net_moment_μB_per_formula_unit": 0.0, "site_moments_μB": {"Fe": [3.11, -3.11], "Ir1": [0.09, -0.09], "Ir2": [0.04, -0.04]}, "with_spin_orbit": {"sizes_of_spin_moments_μB": {"Fe": 3.09}}, "without_it_on_the_same_k_points": {"sizes_of_spin_moments_μB": {"Fe": 3.11}}, "list_of_orders": [{"order": "the ground state's order (spins opposed in none of the Fe–Fe pairs at 2.71 Å, all at 2.77 Å, none at 3.72 Å and none at 4.58 Å)", "energy_meV_per_magnetic_atom": -116}, {"order": "spins opposed in none of the Fe–Fe pairs at 2.71 Å, none at 2.77 Å, none at 3.72 Å and all at 4.58 Å", "energy_meV_per_magnetic_atom": -74}, {"order": "spins opposed in none of the Fe–Fe pairs at 2.71 Å, none at 2.77 Å, all at 3.72 Å and all at 4.58 Å", "energy_meV_per_magnetic_atom": -48}, {"order": "spins opposed in none of the Fe–Fe pairs at 2.71 Å, all at 2.77 Å, none at 3.72 Å and all at 4.58 Å", "energy_meV_per_magnetic_atom": -47}, {"order": "spins opposed in all of the Fe–Fe pairs at 2.71 Å, all at 2.77 Å, all at 3.72 Å and half at 4.58 Å", "energy_meV_per_magnetic_atom": -44}, {"order": "parallel spins", "energy_meV_per_magnetic_atom": 0}]}, "structure": {"cell": {"a": 9.765, "b": 2.714, "c": 6.364, "beta": 104.94}, "sites": [["Fe", "4i", 0.032, 0, 0.3036], ["Ir", "4i", 0.31, 0, 0.3669], ["Ir", "4i", 0.3624, 0, 0.9753]], "relaxed_in": "r²SCAN", "starting_structure": "a calculated one from the Alexandria database"}, "ground_state": {"method": "r²SCAN", "program": "dft", "energy_above_hull_meV_per_atom": 50}, "notes_on_the_results": {"notes": ["By their coarse meshes of k-points, the list's energies can be several meV off.", "Spins are parallel out to 2.71 Å, and opposed in all of the Fe–Fe pairs at 2.73 Å and in none at 3.75 Å.", "This is the lowest state found from 13 collinear starts. The list's distances and energies, per Fe, are from rougher runs with fewer k-points, on the structure relaxed from parallel spins. With the two compared states relaxed and with the full k-points, this state lies 120 meV per Fe below parallel spins. The list leaves out further states, from −41 up."]}}